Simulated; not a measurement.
{"material": "YRh₂ on Ge(111)", "family": "metallic compounds on silicon and germanium", "design": {"semiconductor": "Ge", "face": "(111)", "contact": "YRh2"}, "name": "YRh₂ on Ge(111)", "semiconductor": "Ge", "semiconductor_face": "(111)", "contact": "YRh2", "contact_structure": "relaxed from COD 1537870", "contact_space_group": "Fd-3m", "spin": "none, so any magnetic order is left out", "terminating_element": null, "segregated_element": null, "method": "Periodic cells of alternating semiconductor and contact, each with two interfaces and its own orientation of the contact, which takes the strain. The learned potential PET-MAD chose each cell's endings and arrangement. Our DFT code then relaxed all but the semiconductor's middle in r²SCAN (PAW, 480 eV). A barrier joins r²SCAN's Fermi level to the bulk's HSE06 band edges through the electrostatic potential in that middle, with spin–orbit coupling in the valence edge. It and the interface energy are means of the cell's two interfaces. The interface energy is against the bulk semiconductor and the strained contact, whose strain energy is the learned potential's, at the chemical potentials given, which are in the middle of any range that is left free, and against the pure element for any added atoms. That with no reservoir has each cell at the potentials that favour it least, of those that the two crystals allow. A relaxation has settled once its forces are under 0.12 eV/Å and the next step promises under 0.03 eV, or once they are under 0.35 eV/Å and two steps have gained under 0.03 eV.", "check_against_measurements": {"summary": "This method failed its comparison with measurements on such contacts. Against published barriers of 12 compound contacts on Si and Ge, half of them sputtered nitrides and most with one reading, it was 0.30 eV off (root mean square). The difference between two contacts was 0.36 eV off, which is worse than the 0.26 eV of predicting none, and had the right sign in only 7 of 18 pairs that differ by 0.2 eV or more. Three of the nitrides, including the worst miss, had an amorphous layer at the interface, which the calculation lacks, but it fails without them too. SiGe and interface energies are unchecked. So these values are this method's, and aren't known to be a real contact's.", "properties": {}}, "known_limit": "In the comparison with measurements, six of the seven contacts on Ge whose electron barriers were calculated under 0.35 eV measure 0.49 to 0.60 eV. So a low calculated electron barrier on Ge, or a high one for holes, is probably not a real contact's.", "notes": ["every interface is clean and at 0 K; the search lets the outer 3 to 4 Å of each crystal mix, which for a reactive metal can take up most or all of the contact, as that may be only 11 Å thick", "the search is short and can miss the lowest arrangement, and the barriers have no image lowering or band bending", "the k-mesh is shifted to leave out the zone's centre, so states at a band's very edge aren't sampled; a negative barrier means that the Fermi level lies in the band, and its size is rough", "VASP supplied the band edges' small steps from the k-mesh to the true extrema, and the spin–orbit shift"], "caution": "Some of these results are doubtful; see the notes after them.", "electron_barrier_eV": 0.43, "hole_barrier_eV": 0.23, "hse06_band_gap_eV": 0.65, "interface_energy_J_per_m2": -0.03, "interface_energy_with_no_reservoir_J_per_m2": 0.48, "values_are": "means over the cells", "cells_without_a_result": 0, "barrier_standard_error_eV": 0.1, "barrier_standard_error_is": "from the 0.14 eV by which such a contact's cells usually scatter", "chemical_potentials_against_the_elements_eV": {"Ge": 0.0, "Y": -1.18, "Rh": -0.59}, "cells": [{"contact_face": "(111)", "contact_strains_percent": [0.1, 0.1], "area_angstrom2": 97.6, "formula": "Ge105Rh52Y30", "electron_barrier_eV": 0.45, "hole_barrier_eV": 0.2, "interface_energy_J_per_m2": -0.1, "rough_electron_barriers_at_the_semiconductors_upper_and_lower_faces_from_the_field_in_its_middle_eV": [0.56, 0.35], "k_mesh": [4, 4, 1], "largest_force_eV_per_angstrom": 0.077, "relaxation_settled": true, "thickest_mixed_layer_angstrom": 2.7, "contact_atoms": 82, "contact_atoms_over_3.6_angstrom_from_the_semiconductors": 41, "structure_from_the_learned_potential": {"lattice_angstrom": [[-2.007, 10.427, 0.0], [-8.027, -6.951, 0.0], [1.807, 3.439, 39.159]], "species": ["Y", "Y", "Y", "Y", "Rh", "Rh", "Rh", "Rh", "Y", "Y", "Y", "Y", "Ge", "Ge", "Ge", "Ge", "Ge", "Ge", "Rh", "Rh", "Rh", "Rh", "Rh", "Rh", "Ge", "Ge", "Ge", "Ge", "Ge", "Y", "Ge", "Ge", "Ge", "Y", "Ge", "Ge", "Ge", "Ge", "Ge", "Ge", "Ge", "Ge", "Ge", "Ge", "Ge", "Ge", "Ge", "Ge", "Ge", "Ge", "Ge", "Ge", "Ge", "Ge", "Ge", "Ge", "Ge", "Ge", "Ge", "Ge", "Ge", "Ge", "Ge", "Ge", "Ge", "Ge", "Ge", "Ge", "Ge", "Ge", "Ge", "Ge", "Ge", "Ge", "Ge", "Ge", "Ge", "Ge", "Ge", "Ge", "Ge", "Ge", "Ge", "Ge", "Ge", "Ge", "Ge", "Ge", "Ge", "Ge", "Ge", "Ge", "Ge", "Ge", "Ge", "Ge", "Ge", "Ge", "Ge", "Ge", "Ge", "Ge", "Ge", "Ge", "Ge", "Ge", "Ge", "Ge", "Ge", "Ge", "Ge", "Ge", "Ge", "Ge", "Ge", "Ge", "Ge", "Ge", "Ge", "Ge", "Ge", "Ge", "Ge", "Y", "Y", "Y", "Y", "Rh", "Rh", "Rh", "Rh", "Rh", "Rh", "Rh", "Rh", "Rh", "Ge", "Ge", "Rh", "Y", "Y", "Y", "Y", "Rh", "Rh", "Rh", "Rh", "Y", "Y", "Y", "Y", "Rh", "Rh", "Rh", "Rh", "Rh", "Rh", "Rh", "Rh", "Rh", "Rh", "Rh", "Rh", "Y", "Y", "Y", "Y", "Rh", "Rh", "Rh", "Rh", "Y", "Y", "Y", "Y", "Rh", "Rh", "Rh", "Rh", "Rh", "Rh", "Rh", "Rh", "Rh", "Rh", "Rh", "Rh"], "cartesian_positions_angstrom": [[-6.507, 6.595, -16.019], [-2.557, 10.059, -16.045], [-5.452, 1.426, -15.976], [-1.535, 4.948, -15.898], [-4.472, 4.305, -15.305], [-7.482, -4.447, -15.242], [-3.531, -0.928, -15.298], [-8.506, 0.826, -15.193], [-2.401, 2.046, -14.834], [-7.522, 3.665, -14.744], [-6.482, -1.439, -14.78], [-3.737, 7.195, -14.537], [-5.925, -3.994, -13.398], [-9.732, 2.09, -13.446], [-8.907, -0.712, -13.268], [-4.335, 0.072, -13.246], [-8.178, -5.682, -13.079], [-4.566, 3.171, -13.177], [-5.853, 5.255, -13.029], [-1.952, -0.473, -13.001], [-8.266, -3.212, -12.769], [-2.969, 5.008, -12.753], [-4.207, -2.326, -12.692], [-7.744, 1.344, -12.241], [-4.605, 6.515, -11.521], [-6.552, 3.794, -11.217], [-5.427, 1.375, -11.443], [-6.249, -2.561, -11.187], [-8.966, 3.505, -11.224], [-2.531, 1.942, -11.239], [-1.424, 4.749, -10.883], [-2.908, -1.217, -10.916], [-7.481, -0.472, -10.667], [-2.176, 7.728, -10.763], [-3.97, -0.033, -8.82], [-4.154, 6.888, -8.74], [-7.969, -6.943, -8.781], [-6.049, -3.441, -8.778], [-6.031, 3.503, -8.726], [-1.989, 3.553, -8.658], [-7.978, 0.012, -8.339], [-1.984, 1.143, -7.864], [-8.011, 4.662, -7.82], [-4.034, 4.621, -7.8], [-4.062, -2.309, -7.804], [-2.08, 8.126, -7.776], [-5.929, 1.205, -7.796], [-7.996, -2.359, -7.717], [-8.027, -2.317, -5.325], [-2.007, 8.11, -5.325], [-6.02, 1.158, -5.325], [-8.027, 4.634, -5.325], [-2.007, 1.158, -5.325], [-4.013, 4.634, -5.325], [-4.013, -2.317, -5.325], [-6.02, -1.158, -4.506], [-8.027, 2.317, -4.506], [-4.013, 2.317, -4.506], [-6.02, 5.793, -4.506], [-8.027, -4.634, -4.506], [-2.007, 5.793, -4.506], [-2.007, -1.158, -4.506], [-6.02, -1.158, -2.048], [-8.027, 2.317, -2.048], [-4.013, 2.317, -2.048], [-6.02, 5.793, -2.048], [-8.027, -4.634, -2.048], [-2.007, 5.793, -2.048], [-2.007, -1.158, -2.048], [-4.013, 0.0, -1.229], [-6.02, 3.476, -1.229], [-2.007, 3.476, -1.229], [-4.013, 6.951, -1.229], [-6.02, -3.476, -1.229], [-8.027, 0.0, -1.229], [-2.007, 10.427, -1.229], [-4.013, 0.0, 1.229], [-6.02, 3.476, 1.229], [-2.007, 3.476, 1.229], [-4.013, 6.951, 1.229], [-6.02, -3.476, 1.229], [-8.027, 0.0, 1.229], [0.0, 0.0, 1.229], [-2.007, 1.158, 2.048], [-4.013, 4.634, 2.048], [-8.027, -2.317, 2.048], [-2.007, 8.11, 2.048], [-4.013, -2.317, 2.048], [-6.02, 1.158, 2.048], [-8.027, 4.634, 2.048], [-2.007, 1.158, 4.506], [-4.013, 4.634, 4.506], [-8.027, -2.317, 4.506], [-2.007, 8.11, 4.506], [-4.013, -2.317, 4.506], [-6.02, 1.158, 4.506], [-8.027, 4.634, 4.506], [-8.027, -4.634, 5.325], [-2.007, 5.793, 5.325], [-6.02, -1.158, 5.325], [-8.027, 2.317, 5.325], [-2.007, -1.158, 5.325], [-4.013, 2.317, 5.325], [-6.02, 5.793, 5.325], [-8.081, 2.323, 7.756], [-8.018, -4.718, 7.747], [-2.044, -1.113, 7.764], [-5.971, -1.108, 7.798], [-1.961, 5.787, 7.828], [-5.987, 5.832, 7.823], [-4.034, 2.236, 7.831], [-6.066, -3.455, 8.596], [-1.98, 3.384, 8.664], [-2.044, 10.362, 8.671], [-6.083, 3.505, 8.626], [-7.955, 0.052, 8.704], [-3.914, 7.02, 8.7], [-4.012, -0.062, 8.884], [-2.787, 8.006, 10.862], [-6.531, 4.094, 11.019], [-1.721, 2.504, 11.039], [-6.682, -3.524, 11.03], [-7.463, 1.12, 11.101], [-9.002, -1.556, 11.125], [-3.682, -3.311, 11.285], [-4.569, 1.79, 11.213], [-7.702, -6.716, 11.486], [-5.686, -4.99, 12.724], [-9.199, 0.8, 12.807], [-2.703, 3.745, 12.924], [-1.816, -1.706, 12.953], [-7.248, 2.768, 12.967], [-5.147, 4.568, 12.946], [-2.227, 1.025, 12.976], [-8.163, -4.048, 12.888], [-5.984, -2.323, 13.011], [-4.093, -0.682, 13.087], [-3.233, 6.217, 13.105], [-6.446, 0.188, 13.078], [-8.596, -1.565, 14.573], [-4.707, 1.992, 14.615], [-3.741, -3.327, 14.695], [-7.691, -6.776, 14.654], [-6.644, -3.91, 15.078], [-2.713, -0.394, 15.192], [-7.735, 1.308, 15.127], [-3.668, 4.88, 15.196], [-5.67, -0.936, 15.894], [-1.674, 2.526, 15.651], [-6.711, 4.225, 15.711], [-2.67, 7.718, 15.786], [-5.186, -3.59, 17.339], [-1.183, -0.089, 17.342], [-6.205, 1.665, 17.307], [-2.16, 5.119, 17.34], [-7.196, -5.325, 17.272], [-3.182, -1.834, 17.385], [-8.191, -0.105, 17.365], [-4.186, 3.386, 17.324], [-7.694, -2.719, 17.268], [-3.687, 0.794, 17.356], [-8.716, 2.497, 17.321], [-4.683, 5.992, 17.371], [-5.695, -0.954, 19.072], [-1.683, 2.517, 18.94], [-6.699, 4.242, 18.99], [-2.673, 7.726, 19.018], [-7.663, -6.734, 19.515], [-3.706, -3.295, 19.542], [-8.664, -1.581, 19.513], [-4.742, 1.935, 19.53], [-6.702, -3.875, 19.942], [-2.672, -0.369, 19.983], [-7.705, 1.367, 20.031], [-3.689, 4.822, 19.99], [-8.2, 3.973, 21.751], [-4.18, 7.44, 21.703], [-7.198, -1.244, 21.717], [-3.197, 2.228, 21.669], [-2.169, 9.195, 21.7], [-6.181, 5.698, 21.734], [-1.208, 3.96, 21.693], [-5.214, 0.49, 21.746], [-0.694, 1.346, 21.688], [-4.693, -2.122, 21.709], [-1.671, 6.579, 21.67], [-5.698, 3.102, 21.748]]}, "structure_relaxed_in_r2scan": {"lattice_angstrom": [[-2.007, 10.427, 0.0], [-8.027, -6.951, 0.0], [1.783, 3.445, 39.096]], "species": ["Y", "Y", "Y", "Y", "Rh", "Rh", "Rh", "Rh", "Y", "Y", "Y", "Y", "Ge", "Ge", "Ge", "Ge", "Ge", "Ge", "Rh", "Rh", "Rh", "Rh", "Rh", "Rh", "Ge", "Ge", "Ge", "Ge", "Ge", "Y", "Ge", "Ge", "Ge", "Y", "Ge", "Ge", "Ge", "Ge", "Ge", "Ge", "Ge", "Ge", "Ge", "Ge", "Ge", "Ge", "Ge", "Ge", "Ge", "Ge", "Ge", "Ge", "Ge", "Ge", "Ge", "Ge", "Ge", "Ge", "Ge", "Ge", "Ge", "Ge", "Ge", "Ge", "Ge", "Ge", "Ge", "Ge", "Ge", "Ge", "Ge", "Ge", "Ge", "Ge", "Ge", "Ge", "Ge", "Ge", "Ge", "Ge", "Ge", "Ge", "Ge", "Ge", "Ge", "Ge", "Ge", "Ge", "Ge", "Ge", "Ge", "Ge", "Ge", "Ge", "Ge", "Ge", "Ge", "Ge", "Ge", "Ge", "Ge", "Ge", "Ge", "Ge", "Ge", "Ge", "Ge", "Ge", "Ge", "Ge", "Ge", "Ge", "Ge", "Ge", "Ge", "Ge", "Ge", "Ge", "Ge", "Ge", "Ge", "Ge", "Ge", "Y", "Y", "Y", "Y", "Rh", "Rh", "Rh", "Rh", "Rh", "Rh", "Rh", "Rh", "Rh", "Ge", "Ge", "Rh", "Y", "Y", "Y", "Y", "Rh", "Rh", "Rh", "Rh", "Y", "Y", "Y", "Y", "Rh", "Rh", "Rh", "Rh", "Rh", "Rh", "Rh", "Rh", "Rh", "Rh", "Rh", "Rh", "Y", "Y", "Y", "Y", "Rh", "Rh", "Rh", "Rh", "Y", "Y", "Y", "Y", "Rh", "Rh", "Rh", "Rh", "Rh", "Rh", "Rh", "Rh", "Rh", "Rh", "Rh", "Rh"], "cartesian_positions_angstrom": [[-6.502, 6.565, -15.944], [-2.53, 10.029, -15.977], [-5.435, 1.393, -15.93], [-1.549, 4.959, -15.782], [-4.462, 4.265, -15.297], [-7.469, -4.444, -15.225], [-3.53, -0.909, -15.311], [-8.479, 0.844, -15.217], [-2.404, 2.009, -14.816], [-7.503, 3.656, -14.708], [-6.471, -1.471, -14.739], [-3.764, 7.239, -14.434], [-5.944, -4.03, -13.321], [-9.662, 2.083, -13.383], [-8.854, -0.623, -13.222], [-4.293, -0.02, -13.203], [-8.195, -5.639, -13.037], [-4.458, 3.23, -13.103], [-5.839, 5.218, -13.006], [-1.906, -0.495, -12.95], [-8.255, -3.172, -12.743], [-2.947, 5.103, -12.759], [-4.2, -2.384, -12.628], [-7.722, 1.483, -12.077], [-4.635, 6.437, -11.418], [-6.583, 3.719, -11.21], [-5.35, 1.365, -11.474], [-6.262, -2.553, -11.156], [-9.005, 3.608, -11.154], [-2.486, 1.882, -11.149], [-1.465, 4.742, -10.869], [-2.903, -1.258, -10.887], [-7.506, -0.478, -10.668], [-2.183, 7.756, -10.731], [-4.016, -0.026, -8.839], [-4.171, 6.892, -8.704], [-7.992, -6.956, -8.755], [-6.071, -3.44, -8.757], [-6.042, 3.504, -8.73], [-2.002, 3.573, -8.639], [-7.998, 0.009, -8.339], [-2.018, 1.146, -7.884], [-8.022, 4.658, -7.825], [-4.049, 4.615, -7.792], [-4.084, -2.302, -7.796], [-2.093, 8.105, -7.77], [-5.958, 1.215, -7.792], [-8.008, -2.355, -7.711], [-8.027, -2.317, -5.325], [-2.007, 8.11, -5.325], [-6.02, 1.158, -5.325], [-8.027, 4.634, -5.325], [-2.007, 1.158, -5.325], [-4.013, 4.634, -5.325], [-4.013, -2.317, -5.325], [-6.02, -1.158, -4.506], [-8.027, 2.317, -4.506], [-4.013, 2.317, -4.506], [-6.02, 5.793, -4.506], [-8.027, -4.634, -4.506], [-2.007, 5.793, -4.506], [-2.007, -1.158, -4.506], [-6.02, -1.158, -2.048], [-8.027, 2.317, -2.048], [-4.013, 2.317, -2.048], [-6.02, 5.793, -2.048], [-8.027, -4.634, -2.048], [-2.007, 5.793, -2.048], [-2.007, -1.158, -2.048], [-4.013, 0.0, -1.229], [-6.02, 3.476, -1.229], [-2.007, 3.476, -1.229], [-4.013, 6.951, -1.229], [-6.02, -3.476, -1.229], [-8.027, 0.0, -1.229], [-2.007, 10.427, -1.229], [-4.013, 0.0, 1.229], [-6.02, 3.476, 1.229], [-2.007, 3.476, 1.229], [-4.013, 6.951, 1.229], [-6.02, -3.476, 1.229], [-8.027, 0.0, 1.229], [0.0, 0.0, 1.229], [-2.007, 1.158, 2.048], [-4.013, 4.634, 2.048], [-8.027, -2.317, 2.048], [-2.007, 8.11, 2.048], [-4.013, -2.317, 2.048], [-6.02, 1.158, 2.048], [-8.027, 4.634, 2.048], [-2.007, 1.158, 4.506], [-4.013, 4.634, 4.506], [-8.027, -2.317, 4.506], [-2.007, 8.11, 4.506], [-4.013, -2.317, 4.506], [-6.02, 1.158, 4.506], [-8.027, 4.634, 4.506], [-8.027, -4.634, 5.325], [-2.007, 5.793, 5.325], [-6.02, -1.158, 5.325], [-8.027, 2.317, 5.325], [-2.007, -1.158, 5.325], [-4.013, 2.317, 5.325], [-6.02, 5.793, 5.325], [-8.058, 2.336, 7.752], [-7.98, -4.708, 7.75], [-2.013, -1.095, 7.774], [-5.928, -1.106, 7.785], [-1.923, 5.789, 7.83], [-5.964, 5.819, 7.853], [-4.0, 2.22, 7.833], [-6.033, -3.431, 8.628], [-1.948, 3.371, 8.654], [-2.008, 10.386, 8.67], [-6.048, 3.488, 8.638], [-7.893, 0.061, 8.682], [-3.872, 7.019, 8.701], [-3.982, -0.08, 8.896], [-2.892, 7.98, 10.897], [-6.608, 4.014, 11.036], [-1.645, 2.487, 11.041], [-6.836, -3.524, 11.036], [-7.464, 1.124, 11.081], [-9.124, -1.525, 11.004], [-3.825, -3.341, 11.208], [-4.498, 1.843, 11.15], [-7.774, -6.759, 11.48], [-5.737, -4.998, 12.696], [-9.232, 0.784, 12.788], [-2.713, 3.78, 12.856], [-1.886, -1.693, 12.954], [-7.315, 2.764, 13.016], [-5.186, 4.553, 12.935], [-2.268, 1.019, 12.978], [-8.209, -4.093, 13.001], [-6.037, -2.338, 13.009], [-4.144, -0.703, 13.074], [-3.298, 6.218, 13.042], [-6.456, 0.192, 13.05], [-8.645, -1.574, 14.478], [-4.714, 1.98, 14.548], [-3.762, -3.338, 14.638], [-7.716, -6.787, 14.625], [-6.61, -3.914, 15.117], [-2.747, -0.383, 15.207], [-7.754, 1.27, 15.161], [-3.667, 4.908, 15.187], [-5.696, -0.944, 15.844], [-1.692, 2.533, 15.587], [-6.721, 4.203, 15.629], [-2.703, 7.712, 15.694], [-5.196, -3.594, 17.343], [-1.204, -0.1, 17.326], [-6.229, 1.641, 17.305], [-2.183, 5.094, 17.353], [-7.209, -5.331, 17.257], [-3.195, -1.844, 17.367], [-8.221, -0.111, 17.346], [-4.211, 3.372, 17.275], [-7.709, -2.72, 17.257], [-3.697, 0.781, 17.366], [-8.726, 2.491, 17.295], [-4.701, 5.971, 17.366], [-5.711, -0.965, 19.027], [-1.696, 2.492, 18.891], [-6.71, 4.212, 18.927], [-2.692, 7.715, 18.96], [-7.685, -6.748, 19.475], [-3.707, -3.298, 19.508], [-8.661, -1.581, 19.472], [-4.751, 1.934, 19.492], [-6.705, -3.884, 19.936], [-2.687, -0.372, 19.986], [-7.718, 1.355, 20.054], [-3.7, 4.804, 19.976], [-8.205, 3.968, 21.662], [-4.2, 7.427, 21.665], [-7.215, -1.278, 21.689], [-3.208, 2.199, 21.623], [-2.189, 9.193, 21.668], [-6.195, 5.691, 21.669], [-1.216, 3.954, 21.625], [-5.222, 0.483, 21.703], [-0.696, 1.336, 21.644], [-4.707, -2.132, 21.651], [-1.687, 6.566, 21.617], [-5.711, 3.083, 21.711]]}}, {"contact_face": "(111)", "contact_strains_percent": [0.1, 0.1], "area_angstrom2": 97.6, "formula": "Ge105Rh41Y27", "electron_barrier_eV": 0.4, "hole_barrier_eV": 0.26, "interface_energy_J_per_m2": 0.05, "rough_electron_barriers_at_the_semiconductors_upper_and_lower_faces_from_the_field_in_its_middle_eV": [0.31, 0.48], "depth_of_the_deepest_atom_whose_bonding_differs_from_the_bulks_angstrom": 4.2, "k_mesh": [4, 4, 1], "largest_force_eV_per_angstrom": 0.102, "relaxation_settled": true, "thickest_mixed_layer_angstrom": 2.7, "contact_atoms": 68, "contact_atoms_over_3.6_angstrom_from_the_semiconductors": 33, "structure_from_the_learned_potential": {"lattice_angstrom": [[-2.007, 10.427, 0.0], [-8.027, -6.951, 0.0], [-4.814, 0.513, 37.028]], "species": ["Y", "Y", "Y", "Y", "Rh", "Rh", "Rh", "Rh", "Y", "Y", "Y", "Y", "Ge", "Ge", "Ge", "Ge", "Ge", "Ge", "Ge", "Rh", "Rh", "Rh", "Rh", "Rh", "Ge", "Ge", "Rh", "Ge", "Ge", "Ge", "Ge", "Y", "Ge", "Y", "Ge", "Ge", "Ge", "Ge", "Ge", "Ge", "Ge", "Ge", "Ge", "Ge", "Ge", "Ge", "Ge", "Ge", "Ge", "Ge", "Ge", "Ge", "Ge", "Ge", "Ge", "Ge", "Ge", "Ge", "Ge", "Ge", "Ge", "Ge", "Ge", "Ge", "Ge", "Ge", "Ge", "Ge", "Ge", "Ge", "Ge", "Ge", "Ge", "Ge", "Ge", "Ge", "Ge", "Ge", "Ge", "Ge", "Ge", "Ge", "Ge", "Ge", "Ge", "Ge", "Ge", "Ge", "Ge", "Ge", "Ge", "Ge", "Ge", "Ge", "Ge", "Ge", "Ge", "Ge", "Ge", "Ge", "Ge", "Ge", "Ge", "Ge", "Ge", "Ge", "Ge", "Ge", "Ge", "Ge", "Ge", "Ge", "Ge", "Ge", "Ge", "Ge", "Ge", "Ge", "Y", "Y", "Ge", "Ge", "Ge", "Ge", "Ge", "Ge", "Y", "Y", "Y", "Rh", "Rh", "Rh", "Ge", "Y", "Y", "Y", "Y", "Rh", "Rh", "Rh", "Rh", "Rh", "Rh", "Rh", "Rh", "Rh", "Rh", "Rh", "Rh", "Y", "Y", "Y", "Y", "Rh", "Rh", "Rh", "Rh", "Y", "Y", "Y", "Y", "Rh", "Rh", "Rh", "Rh", "Rh", "Rh", "Rh", "Rh", "Rh", "Rh", "Rh", "Rh"], "cartesian_positions_angstrom": [[-7.469, -6.025, -16.048], [-3.445, -2.386, -16.046], [-4.511, 2.774, -15.958], [-8.34, -0.487, -15.977], [-6.466, 5.09, -15.322], [-2.521, 8.571, -15.295], [-5.411, -0.098, -15.253], [-1.441, 3.372, -15.166], [-6.423, -3.022, -14.909], [-3.377, 5.719, -14.862], [-2.52, 0.431, -14.695], [-7.329, 2.564, -14.333], [-6.01, 6.452, -13.43], [-8.114, -4.86, -13.438], [-9.305, 0.693, -13.381], [-8.94, -1.936, -13.34], [-3.147, 2.874, -13.282], [-6.574, -0.625, -13.2], [-3.914, 8.411, -13.167], [-2.132, 10.099, -12.956], [-5.007, 4.288, -12.84], [-4.36, -1.608, -12.776], [-5.17, 1.404, -12.71], [-7.851, 5.024, -12.501], [-1.76, 1.371, -11.565], [-2.964, 5.008, -11.491], [-4.54, 6.832, -11.356], [-7.388, 0.807, -11.312], [-6.433, 3.242, -11.222], [-3.873, 0.08, -11.091], [-4.986, -3.47, -11.062], [-8.038, -3.088, -10.9], [-7.463, -6.12, -10.82], [-2.156, 8.279, -10.663], [-4.207, 6.9, -8.871], [-2.093, 3.504, -8.83], [-7.958, -0.048, -8.757], [-6.028, 3.439, -8.717], [-5.973, -3.454, -8.631], [-3.994, 0.015, -8.61], [-9.982, 3.523, -8.502], [-4.044, 4.646, -7.83], [-8.086, -2.344, -7.802], [-6.018, 1.16, -7.794], [-2.017, 1.233, -7.785], [-2.054, 8.011, -7.787], [-4.008, -2.281, -7.757], [-7.941, 4.648, -7.754], [-8.027, -2.317, -5.325], [-2.007, 8.11, -5.325], [-6.02, 1.158, -5.325], [-8.027, 4.634, -5.325], [-2.007, 1.158, -5.325], [-4.013, 4.634, -5.325], [-4.013, -2.317, -5.325], [-6.02, -1.158, -4.506], [-8.027, 2.317, -4.506], [-4.013, 2.317, -4.506], [-6.02, 5.793, -4.506], [-8.027, -4.634, -4.506], [-2.007, 5.793, -4.506], [-2.007, -1.158, -4.506], [-6.02, -1.158, -2.048], [-8.027, 2.317, -2.048], [-4.013, 2.317, -2.048], [-6.02, 5.793, -2.048], [-8.027, -4.634, -2.048], [-2.007, 5.793, -2.048], [-2.007, -1.158, -2.048], [-4.013, 0.0, -1.229], [-6.02, 3.476, -1.229], [-2.007, 3.476, -1.229], [-4.013, 6.951, -1.229], [-6.02, -3.476, -1.229], [-8.027, 0.0, -1.229], [-2.007, 10.427, -1.229], [-4.013, 0.0, 1.229], [-6.02, 3.476, 1.229], [-2.007, 3.476, 1.229], [-4.013, 6.951, 1.229], [-6.02, -3.476, 1.229], [-8.027, 0.0, 1.229], [0.0, 0.0, 1.229], [-2.007, 1.158, 2.048], [-4.013, 4.634, 2.048], [-8.027, -2.317, 2.048], [-2.007, 8.11, 2.048], [-4.013, -2.317, 2.048], [-6.02, 1.158, 2.048], [-8.027, 4.634, 2.048], [-2.007, 1.158, 4.506], [-4.013, 4.634, 4.506], [-8.027, -2.317, 4.506], [-2.007, 8.11, 4.506], [-4.013, -2.317, 4.506], [-6.02, 1.158, 4.506], [-8.027, 4.634, 4.506], [-8.027, -4.634, 5.325], [-2.007, 5.793, 5.325], [-6.02, -1.158, 5.325], [-8.027, 2.317, 5.325], [-2.007, -1.158, 5.325], [-4.013, 2.317, 5.325], [-6.02, 5.793, 5.325], [-4.02, 2.312, 7.716], [-7.88, -4.562, 7.728], [-6.135, -1.344, 7.784], [-8.038, 2.299, 7.8], [-2.092, 5.91, 7.783], [-2.118, -1.153, 7.848], [-6.089, 5.883, 7.858], [-1.823, 3.61, 8.518], [-4.277, -0.07, 8.65], [-5.955, 3.533, 8.61], [-0.114, 0.116, 8.618], [-8.06, -0.109, 8.694], [-4.072, 6.979, 8.807], [-6.04, -3.528, 9.027], [-2.977, 1.743, 10.394], [-8.216, 2.399, 10.718], [-0.885, 3.502, 11.02], [-5.465, 3.212, 11.057], [-5.488, 0.562, 11.092], [-0.362, 0.86, 11.066], [-3.527, 7.151, 11.203], [-7.818, -0.381, 11.242], [-6.22, -4.236, 12.216], [-3.26, 4.533, 12.592], [-2.246, -0.822, 12.693], [-8.172, -2.124, 12.88], [-4.19, 1.531, 12.934], [-9.278, 3.478, 13.025], [-5.352, 6.801, 13.072], [-1.661, 7.434, 13.472], [-5.546, -1.09, 13.611], [-6.38, 3.63, 13.746], [-1.251, 2.135, 13.766], [-4.82, -3.978, 15.086], [-4.264, 5.606, 15.083], [-1.745, 4.765, 15.126], [-3.759, 3.001, 15.153], [-7.272, -3.131, 15.171], [-2.779, -2.222, 15.12], [-3.255, 0.388, 15.172], [-2.735, 9.892, 15.197], [-8.263, 2.13, 15.254], [-7.739, -0.518, 15.282], [-8.782, 4.718, 15.272], [-5.732, 1.256, 15.303], [-5.226, -1.376, 16.847], [-1.234, 2.115, 16.92], [-6.249, 3.899, 16.939], [-2.272, 7.345, 16.773], [-3.269, 4.485, 17.318], [-7.259, 1.0, 17.403], [-2.252, -0.797, 17.348], [-6.202, -4.237, 17.365], [-5.234, 6.773, 17.839], [-9.263, 3.271, 17.891], [-4.249, 1.554, 17.83], [-8.265, -1.917, 17.818], [-2.723, 5.917, 19.526], [-6.75, 2.423, 19.63], [-1.753, 0.663, 19.558], [-5.741, -2.79, 19.53], [-2.252, 3.285, 19.51], [-6.264, -0.191, 19.524], [-3.217, 8.53, 19.587], [-7.247, 5.03, 19.601], [-4.756, 4.184, 19.575], [-8.759, 0.698, 19.56], [-3.746, -1.056, 19.534], [-7.765, -4.53, 19.54]]}, "structure_relaxed_in_r2scan": {"lattice_angstrom": [[-2.007, 10.427, 0.0], [-8.027, -6.951, 0.0], [-4.787, 0.509, 37.039]], "species": ["Y", "Y", "Y", "Y", "Rh", "Rh", "Rh", "Rh", "Y", "Y", "Y", "Y", "Ge", "Ge", "Ge", "Ge", "Ge", "Ge", "Ge", "Rh", "Rh", "Rh", "Rh", "Rh", "Ge", "Ge", "Rh", "Ge", "Ge", "Ge", "Ge", "Y", "Ge", "Y", "Ge", "Ge", "Ge", "Ge", "Ge", "Ge", "Ge", "Ge", "Ge", "Ge", "Ge", "Ge", "Ge", "Ge", "Ge", "Ge", "Ge", "Ge", "Ge", "Ge", "Ge", "Ge", "Ge", "Ge", "Ge", "Ge", "Ge", "Ge", "Ge", "Ge", "Ge", "Ge", "Ge", "Ge", "Ge", "Ge", "Ge", "Ge", "Ge", "Ge", "Ge", "Ge", "Ge", "Ge", "Ge", "Ge", "Ge", "Ge", "Ge", "Ge", "Ge", "Ge", "Ge", "Ge", "Ge", "Ge", "Ge", "Ge", "Ge", "Ge", "Ge", "Ge", "Ge", "Ge", "Ge", "Ge", "Ge", "Ge", "Ge", "Ge", "Ge", "Ge", "Ge", "Ge", "Ge", "Ge", "Ge", "Ge", "Ge", "Ge", "Ge", "Ge", "Ge", "Ge", "Y", "Y", "Ge", "Ge", "Ge", "Ge", "Ge", "Ge", "Y", "Y", "Y", "Rh", "Rh", "Rh", "Ge", "Y", "Y", "Y", "Y", "Rh", "Rh", "Rh", "Rh", "Rh", "Rh", "Rh", "Rh", "Rh", "Rh", "Rh", "Rh", "Y", "Y", "Y", "Y", "Rh", "Rh", "Rh", "Rh", "Y", "Y", "Y", "Y", "Rh", "Rh", "Rh", "Rh", "Rh", "Rh", "Rh", "Rh", "Rh", "Rh", "Rh", "Rh"], "cartesian_positions_angstrom": [[-7.512, -6.003, -15.989], [-3.447, -2.402, -16.032], [-4.557, 2.776, -15.945], [-8.336, -0.44, -15.943], [-6.494, 5.119, -15.354], [-2.551, 8.581, -15.331], [-5.43, -0.101, -15.271], [-1.49, 3.365, -15.266], [-6.434, -3.013, -14.921], [-3.382, 5.708, -14.837], [-2.556, 0.433, -14.704], [-7.345, 2.619, -14.198], [-6.04, 6.425, -13.416], [-8.141, -4.75, -13.412], [-9.364, 0.741, -13.38], [-8.91, -2.036, -13.372], [-3.151, 2.882, -13.287], [-6.558, -0.629, -13.171], [-3.913, 8.436, -13.152], [-2.2, 10.18, -12.951], [-5.024, 4.286, -12.829], [-4.356, -1.631, -12.726], [-5.127, 1.406, -12.736], [-7.871, 5.017, -12.466], [-1.794, 1.363, -11.577], [-2.966, 4.96, -11.463], [-4.517, 6.803, -11.364], [-7.383, 0.804, -11.324], [-6.416, 3.223, -11.18], [-3.912, 0.089, -11.057], [-4.974, -3.487, -11.024], [-8.002, -3.084, -10.856], [-7.497, -6.103, -10.802], [-2.125, 8.307, -10.671], [-4.187, 6.906, -8.888], [-2.092, 3.483, -8.82], [-7.967, -0.043, -8.76], [-6.024, 3.439, -8.697], [-5.949, -3.462, -8.588], [-4.007, 0.014, -8.583], [-9.983, 3.498, -8.483], [-4.028, 4.658, -7.834], [-8.079, -2.343, -7.815], [-6.029, 1.157, -7.789], [-2.01, 1.212, -7.786], [-2.047, 7.991, -7.788], [-3.976, -2.292, -7.756], [-7.945, 4.635, -7.75], [-8.027, -2.317, -5.325], [-2.007, 8.11, -5.325], [-6.02, 1.158, -5.325], [-8.027, 4.634, -5.325], [-2.007, 1.158, -5.325], [-4.013, 4.634, -5.325], [-4.013, -2.317, -5.325], [-6.02, -1.158, -4.506], [-8.027, 2.317, -4.506], [-4.013, 2.317, -4.506], [-6.02, 5.793, -4.506], [-8.027, -4.634, -4.506], [-2.007, 5.793, -4.506], [-2.007, -1.158, -4.506], [-6.02, -1.158, -2.048], [-8.027, 2.317, -2.048], [-4.013, 2.317, -2.048], [-6.02, 5.793, -2.048], [-8.027, -4.634, -2.048], [-2.007, 5.793, -2.048], [-2.007, -1.158, -2.048], [-4.013, 0.0, -1.229], [-6.02, 3.476, -1.229], [-2.007, 3.476, -1.229], [-4.013, 6.951, -1.229], [-6.02, -3.476, -1.229], [-8.027, 0.0, -1.229], [-2.007, 10.427, -1.229], [-4.013, 0.0, 1.229], [-6.02, 3.476, 1.229], [-2.007, 3.476, 1.229], [-4.013, 6.951, 1.229], [-6.02, -3.476, 1.229], [-8.027, 0.0, 1.229], [0.0, 0.0, 1.229], [-2.007, 1.158, 2.048], [-4.013, 4.634, 2.048], [-8.027, -2.317, 2.048], [-2.007, 8.11, 2.048], [-4.013, -2.317, 2.048], [-6.02, 1.158, 2.048], [-8.027, 4.634, 2.048], [-2.007, 1.158, 4.506], [-4.013, 4.634, 4.506], [-8.027, -2.317, 4.506], [-2.007, 8.11, 4.506], [-4.013, -2.317, 4.506], [-6.02, 1.158, 4.506], [-8.027, 4.634, 4.506], [-8.027, -4.634, 5.325], [-2.007, 5.793, 5.325], [-6.02, -1.158, 5.325], [-8.027, 2.317, 5.325], [-2.007, -1.158, 5.325], [-4.013, 2.317, 5.325], [-6.02, 5.793, 5.325], [-3.999, 2.329, 7.72], [-7.865, -4.558, 7.731], [-6.109, -1.336, 7.777], [-7.999, 2.288, 7.798], [-2.077, 5.914, 7.781], [-2.079, -1.149, 7.855], [-6.076, 5.872, 7.851], [-1.818, 3.61, 8.499], [-4.241, -0.058, 8.637], [-5.933, 3.524, 8.624], [-0.073, 0.116, 8.621], [-8.031, -0.111, 8.683], [-4.059, 6.977, 8.794], [-6.0, -3.525, 9.029], [-2.96, 1.756, 10.398], [-8.214, 2.385, 10.731], [-0.93, 3.541, 11.059], [-5.482, 3.162, 11.065], [-5.421, 0.468, 11.077], [-0.366, 0.842, 11.057], [-3.486, 7.13, 11.191], [-7.804, -0.398, 11.226], [-6.238, -4.195, 12.214], [-3.309, 4.548, 12.606], [-2.268, -0.85, 12.654], [-8.175, -2.081, 12.907], [-4.196, 1.49, 12.974], [-9.272, 3.497, 13.034], [-5.428, 6.809, 13.063], [-1.659, 7.448, 13.442], [-5.537, -1.112, 13.624], [-6.409, 3.636, 13.733], [-1.274, 2.11, 13.724], [-4.844, -3.982, 15.15], [-4.29, 5.596, 15.081], [-1.753, 4.744, 15.126], [-3.766, 3.004, 15.167], [-7.294, -3.148, 15.187], [-2.796, -2.206, 15.118], [-3.256, 0.388, 15.2], [-2.748, 9.89, 15.177], [-8.267, 2.135, 15.255], [-7.75, -0.518, 15.266], [-8.793, 4.714, 15.323], [-5.738, 1.254, 15.315], [-5.23, -1.373, 16.852], [-1.257, 2.104, 16.906], [-6.25, 3.903, 16.923], [-2.282, 7.334, 16.729], [-3.292, 4.495, 17.311], [-7.279, 0.988, 17.399], [-2.244, -0.798, 17.346], [-6.227, -4.236, 17.377], [-5.245, 6.769, 17.858], [-9.274, 3.252, 17.904], [-4.267, 1.549, 17.869], [-8.282, -1.931, 17.822], [-2.728, 5.92, 19.513], [-6.762, 2.419, 19.572], [-1.775, 0.667, 19.546], [-5.753, -2.793, 19.535], [-2.255, 3.293, 19.474], [-6.272, -0.177, 19.51], [-3.224, 8.527, 19.539], [-7.269, 5.044, 19.579], [-4.754, 4.203, 19.566], [-8.765, 0.69, 19.524], [-3.755, -1.044, 19.528], [-7.768, -4.542, 19.52]]}}], "notes_on_the_results": {"notes": ["in all of its cells the two crystals have mixed, so the interface isn't abrupt: the barrier there is that of the mixed layer found, and not of the contact's own crystal and face, and the interface energy includes the heat of that reaction, as far as this thin cell and short search let it go", "the search could add or remove atoms at the chemical potentials given, as if from a reservoir, and the interface energy includes what that gained; had the two crystals been their only source, with pure elements left over, the same cells would give 0.48 J/m², or less if those elements reacted in turn"]}, "run_times": ["structure search with the learned potential PET-MAD, 2 runs (173 to 187 atoms): 818 to 844 s each on 16 vCPUs (AMD EPYC).", "r²SCAN relaxation in our DFT code (187 atoms): 212 s on 60 vCPUs (AMD EPYC).", "r²SCAN single point in our DFT code (187 atoms): 757 s on 60 vCPUs (AMD EPYC).", "r²SCAN relaxation in our DFT code (173 atoms): 254 s on 16 vCPUs (AMD EPYC).", "r²SCAN single point in our DFT code (173 atoms): 229 s on 60 vCPUs (AMD EPYC)."]}